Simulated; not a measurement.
{"formula": "Sn6Se5S", "space_group": "C2/m", "property": "a calculation that gave no result", "of": {"calculation": "the study of a defect", "settings": {"put": "vacancy", "on": "S", "light": true}}, "method": {"name": "the study of a defect, for the crystal as relaxed in r²SCAN+rVV10", "program": "dft"}, "notes": ["The remaining notes are on the crystal's structure and ground state.", "The ground state's two gaps alone don't show whether spin–orbit coupling has inverted the bands."], "caution": "The crystal's structure or ground state is in some doubt; see the notes after the results.", "structure": {"cell": {"a": 7.289, "b": 12.637, "c": 7.292, "beta": 109.5}, "sites": [["Sn", "4i", 0.2554, 0, 0.7449], ["Sn", "8j", 0.246, 0.3364, 0.7475], ["Se", "2a", 0, 0, 0], ["Se", "4g", 0, 0.33, 0], ["Se", "4h", 0, 0.1654, 0.5], ["S", "2d", 0, 0.5, 0.5]], "relaxed_in": "r²SCAN+rVV10", "starting_structure": "a calculated one from the Alexandria database"}, "ground_state": {"method": "r²SCAN+rVV10", "program": "dft", "energy_above_hull_meV_per_atom": 54, "magnetic_order": "none"}, "notes_on_the_results": {"notes": ["The crystal has no gap in HSE06, so its defects have no levels.", "The remaining notes are on the crystal's structure and ground state.", "The ground state's bands, in r²SCAN+rVV10, touch or overlap only slightly, and that functional can close a real gap."]}, "run_times": {"this_calculation": ["r²SCAN single point, 2 runs (12 atoms): 13 s (36 k-points) and 26 s (5×5×5 k-mesh) on 4 vCPUs (AMD EPYC).", "r²SCAN single point with band energies, 3 runs (12 atoms, 80 k-points): from 16 s (bands at 91 k-points) to 23 s (bands at 130 k-points) on 16 vCPUs (AMD EPYC), summing to 59 s.", "r²SCAN single point with band energies, 2 runs (12 atoms, 80 k-points): 23 s (bands at 14 k-points) and 24 s (bands at 10 k-points) on 4 vCPUs (AMD EPYC).", "HSE06 single point with band energies, 4 runs (12 atoms, 60 k-points): from 4.6 min (bands at 6 k-points) to 8.2 min (bands at 15 k-points) on 16 vCPUs (AMD EPYC), summing to 27 min.", "Together these used 7.6 vCPU-hours."]}}